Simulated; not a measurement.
{"property": "capture of carriers at a defect's level", "host": "β-Ga₂O₃", "formula": "Ga2O3", "space_group": "C2/m", "defect": "Au on a site of Ga", "symbol": "Au_Ga", "level": "(0/-1)", "lies_on": "site 2 of Ga's 2 kinds (6 O at a mean 2.00 Å in the crystal)", "series": ["Capture at the levels of Au_Ga in β-Ga₂O₃", "Capture at the (0/-1) level of Au_Ga in β-Ga₂O₃, alone and with a neighbouring defect", "Capture at the (0/-1) level of defects on a site of Ga in β-Ga₂O₃", "Capture at the (0/-1) level of Au on a cation's site, in several hosts"], "method": "Every value is calculated by DFT, and not measured, in our plane-wave PAW DFT code. Each is under its method's name: the screened hybrid HSE06; DD-r²SCAN, which is r²SCAN with a share of 1/ε∞ = 0.265 of unscreened exact exchange; the middle-range hybrid HISS; or plain r²SCAN, whose gap is too narrow. The cell has 170 sites, on r²SCAN's lattice, with one mean-value k-point and smooth cutoffs centred on 510 eV (HSE06 and HISS) and 540 eV (DD-r²SCAN and r²SCAN). Each charge's start came from a search of many sites, shapes and spins in r²SCAN and HSE06. HSE06 relaxed those starts. To find two states that a downhill path joins, one charge's structure is then given the other charge and relaxed. Each method relaxed both states at those spins, and followed each along the line through the minima, with closed shells kept unpolarised. Lower electronic states were searched for at both minima's structures, and not at the other points. The points take a looser SCF tolerance than the default, which moved a test's energy by under 0.2 meV. Where the carrier leaves its orbital on the defect, the difference of the two curves is extended as a straight line. Levels have Kumagai and Oba's correction (Phys. Rev. B 89, 195205), and count from that method's own band edges. The ions beyond the cell are added, as a second vibration that a point charge displaces, to the relaxation energies, Huang–Rhys factors, light, barriers and cross-sections. Cross-sections follow Alkauskas, Yan and Van de Walle (Phys. Rev. B 90, 075202), on each method's anharmonic curves. All take HSE06's electron–phonon coupling with the bands within 26 meV of the edge, uncorrected for the cell's charge, and a point charge's Sommerfeld factor at HSE06's harmonic mean mass. That analysis is by our own code. There is no spin–orbit coupling, dispersion term, vibrational entropy or narrowing of the gap by vibrations.", "lab_check": {"result": "This kind missed most of the marks that were set before it was compared with measurements. Only its levels passed. The figures are HSE06's, mostly for Si, Ge and GaN, and no gate oxide or silicon nitride was checked.", "levels": "Passed in HSE06 and DD-r²SCAN, and missed in the other two. 55 of 57 were found, and missed by 0.13 eV on average (10% of the gap), and by up to 0.67. DD-r²SCAN's missed by 0.13, HISS's by 0.18 and r²SCAN's by 0.28. Differences within a host missed by 0.14 eV, which is 90% of their mean size, though those over 0.2 eV had the right sign in 93% of pairs. The only three in oxides (Ga₂O₃ and ZnO) were all about 0.4 eV too shallow (34 to 71% of their depth). HSE06's gaps of GaN and AlN are 8% too narrow, and the other hybrids' 5 to 16% too wide. Oxides' gaps may be further off.", "relaxation_energies": "Missed. 20 were too large by 0.17 eV on average (53% of the measured mean), as an offset and not a factor, and the other hybrids' were larger still. In GaN about 0.07 eV of that comes from how the measured ones are defined. Changes within a host were good to 28%, and those over 0.1 eV had the right sign in 96% of pairs. Ten phonon energies were 37% too low, largely as they leave out the ions beyond the cell.", "light": "Missed. All 16 energies were too low, by 0.45 eV on average (17%; DD-r²SCAN's missed by 12% and HISS's by 11%) and by up to 1.3 in ZnO, though changes over 0.2 eV within a host all had the right sign. Ten widths in GaN were within 11% on average, but their order was unreliable.", "cross_sections": "Missed badly. 30 of 44 got a value. The 16 that release under three times their relaxation energy were off by a median factor of 10, and by up to 10⁵. The other 14 were off by a median factor of about 6,000, and by up to 10¹⁰ or more, nearly all too low, as were all 7 at attractive centres.", "barriers": "Missed. The cross-sections' own had a value for only 11, which missed by 0.02 eV on average, or as much as their size. Of the 16 classical barriers on the curves, 8 were under 0.1 eV, and the rest were 0.12 to 2.3 eV. So a high barrier or a small cross-section here doesn't show that the real capture is slow."}, "known_error": "A random sample, of 69 levels of 25 defects, was repeated in HSE06 in a cell about twice as large, at one k-point. In gaps over 2 eV the levels moved by 0.3% of the gap on average, the relaxation energies by 1.5% of their mean and the barriers by 5% of theirs. In narrower gaps those were 1.3%, 7% and 27%, the last mostly in a few cases. Cross-sections typically moved under twofold, but at worst by over 10⁵ (in Ge). By the later, fuller set of those repeats, about one in nine distances between the minima, and one in seven Huang–Rhys factors, moved by 10% or more. Searching 26 crossings in all coordinates changed their barriers by about 20% of their mean, and lowered 5 by over 0.1 eV. In a small cell, VASP's HSE06 repeated 172 sums of the two relaxation energies to 0.3% of their mean in the wider gaps, and to 0.5% in the narrower. In one more it ended in another electronic state, and was 55% higher. A barrier that rests on an extended curve is rough. Searching 47 defects again, with three times the random moves, found a state that was over 0.1 eV lower at 5 of their 154 stable charges (3%), all in oxides.", "definitions": "Q is the mass-weighted distance along the straight line from the higher charge's minimum (x = 0) to the lower's (x = 1). A charge's relaxation energy is its energy at the other's structure above its own minimum. Its phonon energy is from the cell's curvature along Q about that minimum, and its Huang–Rhys factor counts the phonons in its relaxation. A barrier on the curves is the least classical energy at which the two states meet, with the carrier at its band's edge. Tunnelling or a crossing off the line can make a real activation energy far lower, and a repulsive centre's field adds to it. Marcus's is (released − λ)²/4λ, for the mean relaxation energy λ, where the two are within twofold. A capture is inverted if it releases more than the final charge's relaxation energy. Light's energies are vertical ones, between the level and that band's edge. They're given where they lie in the gap and both charges keep the carrier on the defect, and don't show that it glows. A width is at half height, for a Gaussian. It takes one vibration along the line for all those in the cell, and so is narrower than they would give wherever soft and stiff ones both take part. A cross-section is for direct capture by many phonons alone, into one final structure, and is the coefficient over √(3kT/m), with the density-of-states mass. It leaves out capture through excited or hydrogen-like states, other vibrations, Auger capture and light, so a real one can be far larger. The carrier is taken to be in its band, though many oxides trap holes by themselves. A host's atom between the sites, with an empty site beside it, has sometimes just swung aside by about 1 Å, with its bonds whole. A small v is a vacancy.", "notes_with_values_in_HSE06_unless_they_name_another_method": ["In this host HSE06 traps a hole with no defect, about 0.24 eV from its band's edge. So a defect binds one only by as much as its level is deeper than that."], "band_gap_eV": {"HSE06": 4.21, "DD-r²SCAN": 5.54, "HISS": 5.39, "r²SCAN": 3.02}, "level_above_valence_band_eV": {"HSE06": 3.22, "DD-r²SCAN": 3.75, "HISS": 3.79, "r²SCAN": 2.42}, "distance_between_the_minima_u½Å": {"HSE06": 2.51, "DD-r²SCAN": 2.53, "HISS": 2.58, "r²SCAN": 2.48}, "longest_move_of_an_atom_Å": {"HSE06": 0.22, "DD-r²SCAN": 0.22, "HISS": 0.22, "r²SCAN": 0.22}, "part_of_each_relaxation_energy_from_ions_beyond_the_cell_eV": 0.3, "states": [{"charge": 0, "net_spin_μB": 0, "structure_in_HSE06": "One Au lies on a 6-fold site of Ga, with 6 O at 1.99 to 2.49 Å.", "relaxation_energy_eV": {"HSE06": 1.33, "DD-r²SCAN": 1.41, "HISS": 1.5, "r²SCAN": 1.16}, "phonon_energy_meV": {"HSE06": 41, "DD-r²SCAN": 42, "HISS": 43, "r²SCAN": 39}, "Huang_Rhys_factor": {"HSE06": 29.0, "DD-r²SCAN": 30.0, "HISS": 31.0, "r²SCAN": 26.0}}, {"charge": -1, "net_spin_μB": 1, "structure_in_HSE06": "One Au lies on a 6-fold site of Ga, with 6 O at 2.09 to 2.51 Å.", "relaxation_energy_eV": {"HSE06": 1.39, "DD-r²SCAN": 1.48, "HISS": 1.56, "r²SCAN": 1.22}, "phonon_energy_meV": {"HSE06": 35, "DD-r²SCAN": 36, "HISS": 37, "r²SCAN": 33}, "Huang_Rhys_factor": {"HSE06": 35.0, "DD-r²SCAN": 36.0, "HISS": 38.0, "r²SCAN": 31.0}}], "electron_capture": {"reaction": "Au_Ga(0) + e⁻ → Au_Ga(-1)", "centre": "neutral", "energy_released_eV": {"HSE06": 0.99, "DD-r²SCAN": 1.79, "HISS": 1.6, "r²SCAN": 0.6}, "barrier_on_the_curves_eV": {"HSE06": 0.03, "DD-r²SCAN": 0.02, "HISS": 0.0, "r²SCAN": 0.08}, "Marcus's_barrier_eV": {"HSE06": 0.03, "DD-r²SCAN": 0.02, "HISS": 0.0, "r²SCAN": 0.07}, "emitted_light_eV": {"DD-r²SCAN": 0.31}, "absorbed_light_that_frees_the_carrier_eV": {"HSE06": 2.32, "DD-r²SCAN": 3.2, "HISS": 3.1, "r²SCAN": 1.76}, "direct_multiphonon_cross_section_at_300_K_cm²": {"HSE06": 4e-16, "DD-r²SCAN": 8.3e-16, "HISS": 1.2e-15, "r²SCAN": 5.9e-17}, "its_range_among_the_hybrids_in_decades": 0.5, "in_HSE06": {"coupling_eV_per_u½Å": 0.014, "coupling_taken_at": "Au_Ga(-1)", "Sommerfeld_factor_at_300_K": 1.0, "coefficient_at_300_K_cm³_per_s": 9.1e-09, "cross_section_cm²": {"150 K": 5.1e-16, "450 K": 3.5e-16}, "its_activation_energy_near_300_K_eV": -0.01}}, "hole_capture": {"reaction": "Au_Ga(-1) + h⁺ → Au_Ga(0)", "centre": "attractive", "energy_released_eV": {"HSE06": 3.22, "DD-r²SCAN": 3.75, "HISS": 3.79, "r²SCAN": 2.42}, "barrier_rests_on_an_extended_curve_in": "DD-r²SCAN and HISS", "Marcus's_barrier_eV": {"HSE06": 0.64, "DD-r²SCAN": 0.92, "HISS": 0.84, "r²SCAN": 0.32}, "emitted_light_eV": {"HSE06": 1.89, "DD-r²SCAN": 2.34, "HISS": 2.29, "r²SCAN": 1.26}, "its_width_at_0_K_eV": {"HSE06": 0.55, "DD-r²SCAN": 0.57, "HISS": 0.59, "r²SCAN": 0.51}, "absorbed_light_that_frees_the_carrier_eV": {"DD-r²SCAN": 5.23, "HISS": 5.35}, "doubts_on_the_cross_section": "An attractive centre often captures much faster through its hydrogen-like states.", "direct_multiphonon_cross_section_at_300_K_cm²": {"HSE06": 5.6e-22, "DD-r²SCAN": "under 1e-24", "HISS": 3e-24, "r²SCAN": 2.5e-18}, "in_HSE06": {"coupling_eV_per_u½Å": 0.0077, "coupling_taken_at": "Au_Ga(0)", "Sommerfeld_factor_at_300_K": 28.0, "coefficient_at_300_K_cm³_per_s": 3.4e-15, "cross_section_cm²": {"150 K": 6.5e-23, "450 K": 6.9e-21}, "its_activation_energy_near_300_K_eV": 0.14}}, "agreement_between_methods": {"the_level_lies": {"in the gap's upper half": "HSE06, DD-r²SCAN, HISS and r²SCAN"}, "the_lower_barrier_on_the_curves_is": {"the electron's": "HSE06, DD-r²SCAN, HISS and r²SCAN"}, "the_electron's_capture_is": {"not inverted": "HSE06 and r²SCAN", "inverted": "DD-r²SCAN and HISS"}, "the_hole's_capture_is": {"inverted": "HSE06, DD-r²SCAN, HISS and r²SCAN"}, "range_of_λ_among_the_hybrids_as_percent_of_its_mean": 12}, "atoms_in_HSE06": {"orbital_that_takes_the_carrier": "By Löwdin's projections at x = 0.5 and one k-point, which can make like atoms differ, it has 45% on Au1 (mostly d), 14% on O2 (mostly p), 12% on O3 (mostly p), 10% on O4 (mostly p) and 10% on O1 (mostly p), and 0% on the half of the atoms that is furthest from the defect.", "bonds_and_near_distances_that_change_most_Å_from_0_to_-1": ["O4–Au1 2.037 → 2.252", "O3–Au1 1.998 → 2.164", "O2–Au1 1.998 → 2.152", "O3–Ga2 2.197 → 2.079", "Ga1–O4 2.165 → 2.052", "O1–Au1 1.986 → 2.088"], "columns": "atom | place at x = 0, in Å from the defect's middle | move to x = 1, in Å | moments at x = 0 and 1, in μB | Bader charges likewise", "nearest_atoms": ["Au1 | 0.00 0.00 0.00 | 0.00 0.00 -0.09 | 0.00 0.57 | 1.32 0.97", "O1 | -1.94 0.00 -0.45 | -0.12 -0.01 -0.02 | 0.00 0.08 | -1.20 -1.25", "O2 | 0.33 -1.59 -1.16 | 0.13 -0.16 -0.10 | 0.00 0.12 | -1.16 -1.24", "O3 | 1.90 -0.03 0.63 | 0.11 0.00 0.09 | 0.00 0.10 | -1.18 -1.26", "O4 | -0.14 1.54 1.32 | 0.03 0.14 0.08 | 0.00 0.09 | -1.20 -1.27", "O5 | 0.63 1.91 -1.41 | 0.02 0.01 0.02 | 0.00 -0.01 | -1.32 -1.31", "O6 | -0.10 -1.91 1.60 | 0.01 0.02 -0.04 | 0.00 -0.01 | -1.33 -1.33", "Ga1 | 0.07 3.13 -0.13 | -0.01 -0.04 0.06 | 0.00 0.00 | 2.04 2.05", "Ga2 | 1.73 -1.62 2.14 | 0.01 0.05 -0.05 | 0.00 0.00 | 2.05 2.05"]}, "curves_in_HSE06": {"columns": "x | Q in u½Å | the cell's energy in eV above its own minimum, of Au_Ga(0) | of Au_Ga(-1). Brackets mark a point that the curve leaves out, as one charge's electrons are changing their state there or before it, and a dash one that wasn't obtained.", "points": ["-1.24 | -3.11 | 2.632 | –", "-0.95 | -2.37 | 1.427 | –", "-0.65 | -1.63 | 0.626 | –", "-0.34 | -0.87 | 0.165 | (1.826)", "0.00 | 0.00 | 0.000 | 1.091", "0.25 | 0.63 | 0.076 | 0.592", "0.50 | 1.26 | 0.289 | 0.254", "0.75 | 1.88 | 0.614 | 0.061", "1.00 | 2.51 | 1.034 | 0.000", "1.38 | 3.45 | 1.797 | 0.125", "1.83 | 4.59 | 2.854 | 0.572", "2.33 | 5.86 | (4.107) | 1.356", "2.93 | 7.37 | – | 2.575"]}, "host_crystal": {"primitive_cell_Å": ["0.0000 3.0398 0.0000", "-1.3888 0.0000 5.6410", "6.1283 -1.5199 0.0022"], "supercell_matrix": [[-2, -2, -1], [-4, 1, 0], [1, -1, -2]], "nearest_image_Å": 12.6, "means_over_directions_in_r²SCAN": {"optical_permittivity": 3.78, "static_permittivity": 11.0, "mean_longitudinal_optical_phonon_meV": 80}, "masses_of_one_band_and_valley_in_HSE06": {"electron": {"density_of_states": 0.27, "harmonic_mean": 0.27}, "hole": {"density_of_states": 3.7, "harmonic_mean": 3.6}}}, "run_times": ["HSE06 relaxation and search for lower electronic states in our DFT code, 3 runs (170 atoms): 23 to 29 s each on one H100.", "HSE06 in our DFT code: both charges' relaxations, the points of both curves, and the searches for lower electronic states (170 atoms): 231 s on one H100.", "HSE06 relaxation of the perfect supercell, and band edges in the primitive cell, in our DFT code (170 atoms): 19 s on one H200.", "HSE06 electron–phonon couplings with the band edges in our DFT code (170 atoms): 191 s on one H100.", "DD-r²SCAN in our DFT code: both charges' relaxations, the points of both curves, and the searches for lower electronic states (170 atoms): 311 s on one H100.", "DD-r²SCAN relaxation of the perfect supercell, and band edges in the primitive cell, in our DFT code (170 atoms): 17 s on one H200.", "HISS in our DFT code: both charges' relaxations, the points of both curves, and the searches for lower electronic states (170 atoms): 287 s on one H100.", "HISS relaxation of the perfect supercell, and band edges in the primitive cell, in our DFT code (170 atoms): 51 s on one H200.", "r²SCAN in our DFT code: both charges' relaxations, the points of both curves, and the searches for lower electronic states (170 atoms): 1,095 s on 32 vCPUs (AMD EPYC 9755).", "r²SCAN relaxation of the perfect supercell, and band edges in the primitive cell, in our DFT code (170 atoms): 20 s on 32 vCPUs (AMD EPYC)."]}